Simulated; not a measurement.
{"formula": "Cr(NH3)4(OH)Cl2·2H2O", "space_group": "P-1", "property": "refractive index and optical absorption", "method": {"name": "r²SCAN+U+rVV10 by independent particles, moved to HSE06's gap, without excitons, local fields, phonons or spin–orbit coupling", "program": "dft", "known_error": "We have no test on magnets, and in our tests on 54 other crystals with direct gaps over 1.2 eV, it missed the refractive index measured below the gap by 3% on average."}, "notes": ["In a magnet one shift for all transitions is crude, and those within an ion's own shell, which colour many such crystals, are missing.", "The onsets share the error of HSE06's gap. In our tests on 44 magnetic insulators of 3d metals, HSE06 missed the measured gap, mostly an edge of absorption, by 0.7 eV on average, and was usually too wide.", "Coordinates of k are in the reciprocal axes of the conventional cell.", "The remaining notes are on the crystal's structure and ground state.", "In our tests on oxides, the gap in r²SCAN with a U missed measured ones by 0.5 eV on average, and was about as often too wide as too narrow.", "r²SCAN+U+rVV10 can choose the wrong magnetic order, or give one to a crystal that really has none."], "caution": "The crystal's structure or ground state is in some doubt; see the notes after the results.", "structure": {"cell": {"a": 6.538, "b": 7.72, "c": 10.106, "alpha": 91.86, "beta": 107.67, "gamma": 104.9}, "sites": [["N", "2i", 0.0573, 0.2692, 0.347], ["N", "2i", 0.0932, 0.29, 0.6806], ["N", "2i", 0.2179, -0.0006, 0.2453], ["N", "2i", 0.2789, 0.035, 0.8365], ["H", "2i", 0.0263, 0.6628, 0.3869], ["H", "2i", 0.0652, 0.681, 0.637], ["H", "2i", 0.0666, 0.3003, 0.251], ["H", "2i", 0.1029, 0.3333, 0.7796], ["H", "2i", 0.1726, 0.0456, 0.1504], ["H", "2i", 0.2068, 0.3379, 0.4187], ["H", "2i", 0.2544, 0.1, 0.9177], ["H", "2i", 0.2437, 0.3537, 0.6699], ["H", "2i", 0.2648, 0.5979, 0.9524], ["H", "2i", 0.2537, 0.8796, 0.2319], ["H", "2i", 0.2832, 0.9172, 0.5444], ["H", "2i", 0.3091, 0.9155, 0.8659], ["H", "2i", 0.311, 0.563, 0.1946], ["H", "2i", 0.3623, 0.0932, 0.3047], ["H", "2i", 0.4027, 0.6635, 0.3471], ["H", "2i", 0.4181, 0.1179, 0.8222], ["H", "2i", 0.4754, 0.6576, 0.9063], ["Cr", "2i", 0.0164, 0.0092, 0.6525], ["O", "2i", 0.2097, 0.0135, 0.5342], ["O", "2i", 0.3316, 0.6795, 0.8962], ["O", "2i", 0.3908, 0.6802, 0.2498], ["Cl", "2i", 0.1514, 0.3188, 0.0356], ["Cl", "2i", 0.3669, 0.6592, 0.5575]], "relaxed_in": "r²SCAN+U+rVV10 (U = 1 eV on Cr)", "starting_structure": "a calculated one from the Materials Project"}, "values": {"refractive_index_at_long_wavelengths": 1.61, "electronic_permittivity": 2.58, "refractive_index_at_589_nm": 1.62, "refractive_index_at_589_nm_by_polarisation": {"nearly perpendicular to the bc plane": 1.61, "at 24° from c": 1.63, "at 27° from b": 1.63}, "birefringence_at_long_wavelengths": 0.023, "birefringence_at_589_nm": 0.025, "abbe_number": 55, "onset_of_direct_absorption_at_1_per_μm_eV": 5.66, "onset_above_band_gap_eV": 0.08, "onset_of_direct_absorption_at_10_per_μm_eV": 7.14, "direct_absorption_at_589_nm_per_μm": 0, "efficiency_of_an_ideal_solar_cell_0.5_μm_thick_by_direct_absorption_percent": 0.0}, "ground_state": {"method": "r²SCAN+U+rVV10", "program": "dft", "energy_above_hull_meV_per_atom": 6, "magnetic_order": "ferromagnetic", "kind_of_order_is_decided_in_this_method": false}, "notes_on_the_results": {"notes": ["Every transition is moved up by 1.51 eV, which makes the least direct gap 5.62 eV, as in HSE06. The band gap in HSE06 is 5.58 eV, and without phonons nothing is absorbed between the two.", "The transition across r²SCAN+U+rVV10's least direct gap, at the zone-boundary point k = (0.5, 0, 0), is weak: its Kane energy 2|p|²/m is 0.03 eV, as a mean over polarisations. The first transition at that point whose mean Kane energy is 1 eV or more lies 2.22 eV higher.", "Some polarisation reaches 1 per μm at 5.63 eV, and each has done so by 5.80 eV. But they don't all reach it at once until 6.43 eV.", "Up to 13 eV, the mean ε₂, smoothed by 0.1 eV, has peaks of 2.8 at 8.4 eV and 3.4 at 10.2 eV.", "The remaining notes are on the crystal's structure and ground state.", "The magnetic order is undecided, since the lowest states are too close to rank with confidence."]}, "run_times": {"this_property": ["HSE06 single point with band energies (54 atoms, 12 k-points, bands at 8 k-points, spin-polarised): 60 s on 16 vCPUs (AMD EPYC).", "r²SCAN+U+rVV10 single point with independent-particle optics (54 atoms, 96 k-points, 24-point k-mesh for the optics, 217 bands, k·p interpolation between the k-points, spin-polarised): 83 s on 16 vCPUs (AMD EPYC).", "r²SCAN+U+rVV10 single point with independent-particle optics (54 atoms, 96 k-points, 1 k-point for the optics, 88 empty bands, spin-polarised): 1.9 min on 16 vCPUs (AMD EPYC).", "Together these used 69 vCPU-minutes."]}}